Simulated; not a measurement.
{"formula": "GeSe", "space_group": "P6_3mc", "property": "electric field gradients and quadrupole couplings", "method": {"name": "r²SCAN+rVV10", "program": "dft", "known_error": "In our tests on 74 crystals, 83 quadrupole couplings of various elements lay typically 10% from the measured ones, and within 25% four times in five, though small ones can be far off."}, "notes": ["The gradients are for atoms at rest. Vzz is the tensor's principal value of largest size. A coupling is the size of eQVzz/h, for the isotope's tabulated quadrupole moment Q (Stone, IAEA, INDC(NDS)-0833, 2021). A site's number counts its element's sites in the structure's order."], "caution": "The crystal's structure or ground state is in some doubt; see the notes after the results.", "structure": {"cell": {"a": 3.753, "c": 15.551}, "sites": [["Ge", "2a", 0, 0, 0], ["Ge", "2b", "1/3", "2/3", 0.1247], ["Se", "2b", "1/3", "2/3", 0.414], ["Se", "2b", "1/3", "2/3", 0.7108]], "relaxed_in": "r²SCAN+rVV10", "starting_structure": "a calculated one from the Open Quantum Materials Database"}, "values": {"sites": {"Ge1": {"Vzz_1e21_V_per_m2": -6.01, "asymmetry": 0.0, "Vzz_axis": "along c", "isotope": "73Ge", "quadrupole_coupling_size_MHz": 28.5, "highest_NQR_line_MHz": 4.75}, "Ge2": {"Vzz_1e21_V_per_m2": -5.89, "asymmetry": 0.0, "Vzz_axis": "along c", "isotope": "73Ge", "quadrupole_coupling_size_MHz": 27.9, "highest_NQR_line_MHz": 4.65}, "Se1": {"Vzz_1e21_V_per_m2": -9.05, "asymmetry": 0.0}, "Se2": {"Vzz_1e21_V_per_m2": -8.75, "asymmetry": 0.0}}}, "ground_state": {"method": "r²SCAN+rVV10", "program": "dft", "energy_above_hull_meV_per_atom": 0, "magnetic_order": "none"}, "notes_on_the_results": {"notes": ["By Löwdin's projections, Ge1's p orbital along the axis of Vzz holds 0.82 electrons, and the two across it 0.70 each on average; Ge2's p orbital along the axis of Vzz holds 0.81 electrons, and the two across it 0.70 each on average. These counts move charge from anions to cations, so they compare only between sites with like neighbours, and to about 0.03 electron. In our tests an imbalance of under 0.2 electron followed the gradient poorly.", "The remaining notes are on the crystal's structure and ground state.", "In r²SCAN+rVV10, a gap as narrow as this crystal's is often half the real one, or less."]}, "run_times": {"this_property": ["r²SCAN+rVV10 single point with electric field gradients (8 atoms, 300 k-points): 12 s on 4 vCPUs (AMD EPYC).", "r²SCAN+rVV10 single point (8 atoms, 300 k-points): 13 s on 4 vCPUs (AMD EPYC).", "Together these used 1.7 vCPU-minutes."]}}